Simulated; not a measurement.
{"formula": "K2GeS6O21", "space_group": "P-3", "property": "relaxed structure and formation energy", "method": {"name": "r²SCAN", "program": "dft", "known_error": "On oxides and halides in our tests, it missed measured formation enthalpies by 0.07 eV per atom and volumes by 1% on average. Its competing phases and elements may have used any of our builds. Put on one zero, their energies agreed within 0.13 meV per atom in nine of ten, but about one magnetic run in fifty ended in another state."}, "notes": ["A learned potential took the relaxation's first steps, and DFT finished it. No distortion of lower symmetry was looked for, except any that an order of spins or orbitals brings, so the crystal may be unstable against one.", "The hull is built from a list of measured and predicted phases of these elements, in the same method. Most of those were relaxed by a learned potential and then loosely by DFT, which in a few left the potential's cell as it was.", "A label such as K1 counts that element's sites, in the structure's order.", "Our list of phases has no other structure of this formula, so none was compared.", "The gap in r²SCAN is typically 20 to 30% too narrow, by our tests."], "values": {"formation_energy_eV_per_atom": -1.501, "energy_above_hull_meV_per_atom": 0, "cohesive_energy_eV_per_atom": 4.27, "band_gap_eV": 4.96, "gap_is_direct": false, "least_direct_gap_eV": 5.04, "density_g_per_cm3": 2.59, "volume_Å3_per_atom": 14.54, "magnetic_order": "none", "dimensions_of_bonding": 3, "is_polar": false, "nearest_neighbours_Å": {"S–O": 1.42, "Ge–O": 1.88, "K–O": 2.73}, "neighbours": {"K1": "12 O (9 at 2.86 to 3.00 and 3 at 3.54 Å) [3 more O at 4.19 Å]", "K2": "9 O (3 at 2.73, 3 at 2.80 and 3 at 3.27 Å)", "Ge": "6 O at 1.88 Å [GeO₆ octahedron, angles 86 to 94°]", "S1 and S2": "4 O at 1.42 to 1.64 Å", "O1": "2 S at 1.64 Å (121° apart) and 1 K at 3.27 Å", "O2": "1 S at 1.42 Å and 2 K at 2.86 and 3.54 Å", "O3 and O4": "1 S at 1.51 to 1.52 Å and 1 Ge at 1.88 Å (S–O–Ge 130 to 136°)", "O5 and O6": "1 S at 1.42 Å and 1 K at 2.73 to 2.98 Å", "O7": "1 S at 1.43 Å and 2 K at 2.80 and 3.00 Å"}, "shortest_distances_of_other_pairs_Å": {"K–S": 3.71}, "lowest_mixture_of_other_formulas": [{"formula": "K2S5O16", "space_group": "Pbcn", "share_of_atoms": 0.511, "formation_energy_eV_per_atom": -1.473, "structure_is_from": "the Materials Project"}, {"formula": "Ge(SO4)2", "space_group": "P-3", "share_of_atoms": 0.367, "formation_energy_eV_per_atom": -1.385, "structure_is_from": "our own calculations"}, {"formula": "K2S2O7", "space_group": "C2/c", "share_of_atoms": 0.122, "formation_energy_eV_per_atom": -1.808, "structure_is_from": "the Materials Project"}], "energy_above_that_mixture_meV_per_atom": -20}, "structure": {"cell": {"a": 9.631, "c": 10.857}, "sites": [["K", "2d", "1/3", "2/3", 0.0552], ["K", "2d", "1/3", "2/3", 0.6276], ["Ge", "2c", 0, 0, 0.2555], ["S", "6g", 0.0726, 0.3371, 0.8403], ["S", "6g", 0.1645, 0.815, 0.3463], ["O", "6g", 0.0056, 0.336, 0.7008], ["O", "6g", 0.0266, 0.6437, 0.0725], ["O", "6g", 0.0531, 0.1723, 0.8518], ["O", "6g", 0.0532, 0.1757, 0.3595], ["O", "6g", 0.1499, 0.4315, 0.253], ["O", "6g", 0.1845, 0.7656, 0.4652], ["O", "6g", 0.2228, 0.7634, 0.83]], "relaxed_in": "r²SCAN", "before_relaxation": {"source": "a calculated one from the Materials Project", "space_group": "P-3", "cell": {"a": 9.85, "c": 11.177}, "sites": [["K", "2d", "1/3", "2/3", 0.059], ["K", "2d", "1/3", "2/3", 0.6285], ["Ge", "2c", 0, 0, 0.2586], ["S", "6g", 0.0712, 0.3335, 0.8394], ["S", "6g", 0.1596, 0.8119, 0.3479], ["O", "6g", 0.0062, 0.3368, 0.7026], ["O", "6g", 0.0275, 0.651, 0.0741], ["O", "6g", 0.055, 0.1719, 0.8475], ["O", "6g", 0.059, 0.1758, 0.3609], ["O", "6g", 0.1517, 0.4304, 0.2599], ["O", "6g", 0.1738, 0.76, 0.4646], ["O", "6g", 0.2244, 0.7683, 0.8306]]}}, "notes_on_the_results": {"notes": ["Through its 6 O, Ge shares corners with 6 S. Through its 4 O, each S shares corners with 1 Ge and 1 S (S–O–S 121°). That count leaves out K.", "The formation energy is relative to bcc K, diamond Ge, orthorhombic S₈ and O₂ molecules.", "The relaxed crystal is itself among the listed phases, one from the Materials Project, and the Materials Project or the COD lists a sample in its space group.", "No moments survive from a start with parallel spins.", "The band gap is indirect, from a point near k = (0.67, −0.33, 0.33) to Γ. The least direct gap lies at Γ. Here k is in the reciprocal axes of the conventional cell."]}, "run_times": {"relaxation_and_ground_state": ["The learned potential PET-MAD, first guess at the structure, which DFT may not use (60 atoms): 24 s on 4 vCPUs (AMD EPYC).", "r²SCAN single point, 2 runs (60 atoms): 12 s (12 k-points, spin-polarised) and 18 s (4×4×4 k-mesh) on 16 vCPUs.", "r²SCAN relaxation (60 atoms, 12 k-points, 9 steps): 19 s on 16 vCPUs (AMD EPYC).", "r²SCAN single point with band energies (60 atoms, 12 k-points, bands at 38 k-points): 4 s on one H100 GPU.", "r²SCAN single point with band energies (60 atoms, 12 k-points, bands at 10 k-points): 30 s on 4 vCPUs (Intel Xeon 6975P-C).", "Together these used 17 vCPU-minutes and 4 s of an H100."]}}